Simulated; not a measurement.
{"formula": "CePt2Zn", "space_group": "P6_3/mmc", "property": "electric field gradients and quadrupole couplings", "method": {"name": "r²SCAN", "program": "dft", "known_error": "These runs use the DFT code's usual PAW data, as the ground state did."}, "notes": ["The gradients are for atoms at rest. Vzz is the tensor's principal value of largest size. A coupling is the size of eQVzz/h, for the isotope's tabulated quadrupole moment Q (Stone, IAEA, INDC(NDS)-0833, 2021).", "Spin–orbit coupling is left out, which can move the gradients at and beside Ce and Pt. In our tests it moved some heavy elements' by next to nothing, and Bi's in Bi₂Se₃ by over half.", "We haven't compared a gradient at Pt with measurement, so the known error doesn't cover it.", "The remaining notes are on the crystal's structure and ground state.", "r²SCAN leaves the 4f electron of trivalent Ce at the Fermi level, which can make an insulator a metal. A partly filled 4f shell has several states in r²SCAN, and a calculation can end in one that is up to 0.1 eV per atom above the lowest.", "r²SCAN can give a metal moments that are too large, or that the real one lacks, and can choose the wrong order."], "caution": "Some of these results are doubtful; see the notes after them.", "structure": {"cell": {"a": 4.396, "c": 9.333}, "sites": [["Ce", "2c", "1/3", "2/3", 0.25], ["Pt", "4f", "1/3", "2/3", 0.5782], ["Zn", "2a", 0, 0, 0]], "relaxed_in": "r²SCAN", "starting_structure": "a guess, made by putting other elements into another crystal's structure, and relaxing or resizing it with learned potentials"}, "values": {"sites": {"Ce": {"Vzz_1e21_V_per_m2": null}, "Pt": {"Vzz_1e21_V_per_m2": 5.36, "asymmetry": 0.0, "Vzz_axis": "along c"}, "Zn": {"Vzz_1e21_V_per_m2": 6.65, "asymmetry": 0.0, "isotope": "67Zn", "quadrupole_coupling_size_MHz": 19.6, "highest_NQR_line_MHz": 5.88}}}, "ground_state": {"method": "r²SCAN", "program": "dft", "energy_above_hull_meV_per_atom": 17, "magnetic_order": "antiferromagnetic", "kind_of_order_is_decided_in_this_method": false}, "notes_on_the_results": {"notes": ["In 10²¹ V/m², Vzz comes out as −9.12 (asymmetry 0.00) at Ce. That isn't given as a value, since the f shell may be partly filled, and this calculation can't be relied on for which of its orbitals are filled.", "At Pt, a coarser mesh of k-points changes the gradient by 9%.", "By Löwdin's projections in the DFT code, Pt's d orbitals hold 9.11 electrons, and dxy + dx²−y² − (dxz + dyz)/2 − dz² is −0.03, with z along the axis of Vzz. These counts move charge from anions to cations, so they compare only between sites with like neighbours, and to about 0.03 electron. A positive imbalance makes Vzz more positive, but uneven p orbitals, which aren't counted, often outweigh it.", "The gradient at Pt is what is left of large parts that cancel.", "At Zn, a coarser mesh of k-points may change the gradient by up to a quarter, or by 0.04 × 10²¹ V/m² where it is small.", "The gradients are those of the magnetic state, whose order, uneven filling of the orbitals or slight distortion can give a site a gradient or an asymmetry that the structure's symmetry forbids. Where it makes a site's atoms differ, the largest is given. Vzz runs from +4.07 to +5.36 at Pt. An NQR line leaves out the hyperfine field of that order, which would split it.", "The remaining notes are on the crystal's structure and ground state.", "Learned potentials relaxed some other structures of this formula and put them higher, and DFT didn't calculate them, so one may still be lower.", "The magnetic order is undecided, since the lowest states are too close to rank with confidence.", "A distortion to a lower symmetry shifts atoms by up to 0.01 Å, which is averaged out in the structure that is given."]}, "run_times": {"this_property": ["r²SCAN single point with electric field gradients, 3 runs (16 atoms, 900 k-points, spin-polarised): 3.1 to 4.6 min each on 16 vCPUs (Intel Xeon), summing to 12 min.", "r²SCAN search for the lowest filling of the orbitals with electric field gradients (16 atoms, 900 k-points, spin-polarised): 5.3 min on 16 vCPUs (Intel Xeon).", "r²SCAN single point with electric field gradients on a coarser k-mesh as a check (16 atoms, 363 k-points, spin-polarised): 5.2 min on 4 vCPUs (Intel Xeon).", "r²SCAN single point (16 atoms, 363 k-points, spin-polarised): 1.9 min on 16 vCPUs (AMD EPYC).", "Together these used 5.5 vCPU-hours."]}}